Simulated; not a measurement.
{"formula": "Sc2Ni2Zn3", "space_group": "C2/m", "property": "electric field gradients and quadrupole couplings", "method": {"name": "r²SCAN", "program": "our DFT code", "known_error": "In our tests on 74 crystals, 83 quadrupole couplings of various elements lay typically 10% from the measured ones, and within 25% four times in five, though small ones can be far off."}, "notes": ["The gradients are for atoms at rest. Vzz is the tensor's principal value of largest size. A coupling is the size of eQVzz/h, for the isotope's tabulated quadrupole moment Q (Stone, IAEA, INDC(NDS)-0833, 2021). A site's number counts its element's sites in the structure's order.", "The gradient at Ni is less sure than the known error says. In our repeats of gradients over 0.3 × 10²¹ V/m² that passed our other checks, our DFT code's and VASP's sizes differed by over a quarter at 17 of 48 sites of Ni and 12 of 44 of Ir, against 4% of all others."], "caution": "Some of these results are doubtful; see the notes after them.", "structure": {"cell": {"a": 8.818, "b": 3.991, "c": 6.484, "beta": 111.96}, "sites": [["Sc", "4i", 0.3578, 0, 0.2242], ["Ni", "4i", 0.3589, 0, 0.8086], ["Zn", "2a", 0, 0, 0], ["Zn", "4i", 0.1312, 0, 0.4425]], "relaxed_in": "r²SCAN", "starting_structure": "a guess, made by putting other elements into another crystal's structure, and relaxing or resizing it with learned potentials"}, "values": {"sites": {"Sc": {"Vzz_1e21_V_per_m2": -1.86, "asymmetry": 0.28, "Vzz_axis": "towards a neighbouring Zn", "isotope": "45Sc", "quadrupole_coupling_size_MHz": 9.91, "highest_NQR_line_MHz": 2.11}, "Ni": {"Vzz_1e21_V_per_m2": 4.82, "asymmetry": 0.27, "isotope": "61Ni", "quadrupole_coupling_size_MHz": 18.9, "highest_NQR_line_MHz": 9.56}, "Zn1": {"Vzz_1e21_V_per_m2": 8.93, "asymmetry": 0.47, "isotope": "67Zn", "quadrupole_coupling_size_MHz": 26.3, "highest_NQR_line_MHz": 7.6}, "Zn2": {"Vzz_1e21_V_per_m2": -2.83, "asymmetry": 0.45, "isotope": "67Zn", "quadrupole_coupling_size_MHz": 8.36, "highest_NQR_line_MHz": 2.42}}}, "ground_state": {"method": "r²SCAN", "program": "our DFT code", "energy_above_hull_meV_per_atom": 0, "magnetic_order": "none"}, "notes_on_the_results": {"notes": ["At Ni, Zn1 and Zn2, a coarser mesh of k-points may change the gradient by up to a quarter, or by 0.04 × 10²¹ V/m² where it is small."]}, "run_times": {"this_property": ["Our DFT code, r²SCAN single point with electric field gradients, 2 runs (7 atoms): 20 s (1,920 k-points) and 41 s (3,900 k-points) on 16 vCPUs (AMD EPYC)."]}}